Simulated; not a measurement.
{"formula": "Na2ZnAlF7", "space_group": "Imma", "property": "refractive index and optical absorption", "method": {"name": "r²SCAN by independent particles, moved to HSE06's gap, without excitons, local fields, phonons or spin–orbit coupling", "program": "dft", "known_error": "In our tests on 54 crystals with direct gaps over 1.2 eV, it missed the refractive index measured below the gap by 3% on average, while Abbe numbers were about a quarter too high, and absorption near the edge was often only half the measured."}, "notes": ["The onsets rest on HSE06's gap, which is too narrow in such halides, and leave out excitons, which lower a real edge and so take back part of that error. In our tests on five, that gap lay from 1.5 eV under the measured edge of absorption to 0.3 above it.", "The remaining notes are on the crystal's structure and ground state.", "The gap of a halide in r²SCAN is typically 25 to 35% too narrow, by our tests."], "values": {"refractive_index_at_long_wavelengths": 1.37, "electronic_permittivity": 1.89, "refractive_index_at_589_nm": 1.38, "birefringence_at_long_wavelengths": 0.003, "birefringence_at_589_nm": 0.003, "abbe_number": 120, "onset_of_direct_absorption_at_1_per_μm_eV": 8.68, "onset_above_band_gap_eV": 1.31, "onset_of_direct_absorption_at_10_per_μm_eV": 9.47, "direct_absorption_at_589_nm_per_μm": 0, "efficiency_of_an_ideal_solar_cell_0.5_μm_thick_by_direct_absorption_percent": 0.0}, "structure": {"cell": {"a": 7.052, "b": 10.104, "c": 7.352}, "sites": [["Na", "4a", 0, 0, 0], ["Na", "4c", 0.25, 0.25, 0.25], ["Zn", "4d", 0.25, 0.25, 0.75], ["Al", "4b", 0, 0, 0.5], ["F", "4e", 0, 0.25, 0.8745], ["F", "8h", 0, 0.0829, 0.278], ["F", "16j", 0.1862, 0.112, 0.5638]], "relaxed_in": "r²SCAN", "starting_structure": "a measured one from the Crystallography Open Database"}, "ground_state": {"method": "r²SCAN", "program": "dft", "energy_above_hull_meV_per_atom": 7, "magnetic_order": "none"}, "notes_on_the_results": {"notes": ["Every transition is moved up by 1.73 eV, which makes the least direct gap 7.37 eV, as in HSE06. That is also its band gap.", "The transition across r²SCAN's least direct gap, at Γ, is forbidden or nearly so: its Kane energy 2|p|²/m is under 0.01 eV. The first transition at that point whose mean Kane energy is 1 eV or more lies 1.78 eV higher.", "Direct absorption that is under 1 per μm, but can still matter in a thick piece, begins at the least direct gap of 7.37 eV.", "The polarisations' onsets lie close together: their spread, from where one reaches 1 per μm to where all do, is 0.07 eV.", "Up to 14 eV, the mean ε₂, smoothed, has a peak of 0.73 at 10.8 eV."]}, "run_times": {"this_property": ["HSE06 single point with band energies (22 atoms, 3×3×3 k-mesh, bands at 5 k-points): 28 s on 16 vCPUs (AMD EPYC).", "r²SCAN single point with independent-particle optics, 2 runs (22 atoms, 4×4×4 k-mesh): 23 s (1 k-point for the optics, 43 empty bands) and 5.8 min (64 empty bands) on 4 vCPUs (AMD EPYC).", "Together these used 32 vCPU-minutes."]}}